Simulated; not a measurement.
{"formula": "MgCdS2", "space_group": "Cm", "property": "Seebeck coefficient against doping and temperature", "of": {"carriers": "holes"}, "method": {"name": "Boltzmann equation at a constant relaxation time, on r²SCAN's bands with spin–orbit coupling", "program": "The DFT code and BoltzTraP2 26.3.1", "known_error": "In our only tests with gaps over 1 eV in r²SCAN, on three oxides and TiCoSb, whose gaps reach 2.2 eV, it fell short of all 14 measured coefficients, typically by a third."}, "notes": ["BoltzTraP2 interpolated the bands from 299 k-points that symmetry leaves distinct, and misses further points near the edges by about 1 meV.", "Each mass is that of one parabolic band with as many holes and the same conductivity or Seebeck coefficient.", "The values without an axis are for grains of all orientations side by side. In so low a symmetry the axes are the conductivity's principal ones, which are found anew at each doping and temperature.", "While one sign of carrier conducts, the coefficient depends on how the relaxation time changes with energy, and not on its length. The second set of values has scattering in proportion to the density of states, which in doped crystals missed measurements by more, nearly always falling short, and sometimes had the wrong sign.", "Doping only moves the Fermi level in the static crystal's bands, which is crude at 10²¹ per cm³. Phonon drag and polarons are left out, and whether the crystal can be so doped or so heated isn't calculated.", "The remaining notes are on the crystal's structure and ground state.", "The gap in r²SCAN is typically 20 to 30% too narrow, by our tests."], "caution": "Some of these results are doubtful; see the notes after them.", "values": {"net_doping_per_cm3": [1e+18, 1e+19, 1e+20, 1e+21], "seebeck_coefficient_microvolt_per_K": {"300 K": [564, 368, 196, 93], "600 K": [706, 508, 316, 153], "900 K": [773, 575, 379, 196]}, "seebeck_coefficient_with_scattering_by_density_of_states_microvolt_per_K": {"300 K": [469, 274, 102, 36], "600 K": [596, 399, 211, 84], "900 K": [678, 480, 287, 129]}, "seebeck_coefficient_by_axis_microvolt_per_K": {"best conducting": {"300 K": [548, 353, 178, 84], "600 K": [686, 488, 297, 141], "900 K": [756, 558, 362, 183]}, "second": {"300 K": [580, 384, 209, 88], "600 K": [708, 510, 317, 169], "900 K": [785, 587, 395, 224]}, "third": {"300 K": [660, 464, 285, 121], "600 K": [777, 579, 381, 164], "900 K": [804, 605, 402, 191]}}, "conductivity_over_relaxation_time_1e18_per_ohm_m_s": {"300 K": [0.026, 0.26, 2.3, 18], "600 K": [0.02, 0.19, 1.9, 17], "900 K": [0.017, 0.17, 1.7, 15]}, "conductivity_over_relaxation_time_by_axis_1e18_per_ohm_m_s": {"best conducting": {"300 K": [0.056, 0.55, 4.7, 29], "600 K": [0.036, 0.35, 3.4, 27], "900 K": [0.028, 0.28, 2.7, 24]}, "second": {"300 K": [0.016, 0.16, 1.6, 13], "600 K": [0.013, 0.13, 1.3, 12], "900 K": [0.012, 0.12, 1.2, 12]}, "third": {"300 K": [0.0062, 0.063, 0.71, 11], "600 K": [0.0096, 0.096, 0.99, 11], "900 K": [0.011, 0.11, 1.1, 10]}}, "fermi_level_below_the_valence_band_top_eV": {"300 K": [-0.1, -0.04, 0.03, 0.14], "600 K": [-0.28, -0.16, -0.04, 0.12], "900 K": [-0.49, -0.31, -0.13, 0.08]}, "conductivity_mass_in_electron_masses": {"300 K": [1.1, 1.1, 1.2, 1.6], "600 K": [1.4, 1.4, 1.5, 1.7], "900 K": [1.7, 1.7, 1.7, 1.8]}, "seebeck_mass_in_electron_masses": {"300 K": [1.7, 1.8, 2.0, 3.3], "600 K": [2.6, 2.6, 2.7, 3.1], "900 K": [2.9, 2.9, 2.9, 3.1]}, "highest_power_factor_over_relaxation_time_1e10_W_per_m_K2_s": {"300 K": 15, "600 K": 39, "900 K": 59}, "doping_at_that_power_factor_per_cm3": {"300 K": 1e+21, "600 K": 1e+21, "900 K": 1e+21}, "seebeck_coefficient_at_that_power_factor_microvolt_per_K": {"300 K": 94, "600 K": 153, "900 K": 196}, "with_a_coefficient_of_at_least_100_microvolt_per_K": {"highest_power_factor_over_relaxation_time_1e10_W_per_m_K2_s": {"300 K": 15}, "doping_at_that_power_factor_per_cm3": {"300 K": 8e+20}, "seebeck_coefficient_at_that_power_factor_microvolt_per_K": {"300 K": 100}}, "gap_of_these_bands_eV": 2.6}, "structure": {"cell": {"a": 13.527, "b": 4.083, "c": 7.053, "beta": 100.11}, "sites": [["Mg", "2a", 0, 0, 0], ["Mg", "2a", 0.2528, 0, 0.754], ["Cd", "2a", 0.5027, 0, 0.5044], ["Cd", "2a", 0.7496, 0, 0.2451], ["S", "2a", 0.0692, 0, 0.7013], ["S", "2a", 0.3116, 0, 0.4454], ["S", "2a", 0.5583, 0, 0.178], ["S", "2a", 0.816, 0, 0.9287]], "relaxed_in": "r²SCAN", "starting_structure": "a calculated one from the Alexandria database"}, "ground_state": {"method": "r²SCAN", "program": "dft", "energy_above_hull_meV_per_atom": 17, "magnetic_order": "none"}, "notes_on_the_results": {"notes": ["The bands have a gap of 2.60 eV, against a gap of 2.60 eV without spin–orbit coupling.", "Within 0.3 eV of their top, the valence bands have maxima at Γ (one valley), at Γ (one valley, 0.08 eV lower) and at Γ (one valley, 0.14 eV lower).", "The highest power factor is sought among the dopings of 10¹⁷ to 10²¹ per cm³ that give the coefficient the carriers' own sign, and leave the Fermi level within 0.5 eV of the gap. At 600 and 900 K it is still rising at one of those limits. At 300 K its coefficient is under 100 μV/K in size, so the carriers' own conduction of heat would leave a poor thermoelectric."]}, "run_times": {"this_property": ["r²SCAN+SOC single point with band energies, 3 runs (8 atoms, 60 k-points): from 17 s (bands at 64 k-points) to 23 s (bands at 150 k-points) on 16 vCPUs (AMD EPYC), summing to 61 s.", "BoltzTraP2, band interpolation and Boltzmann transport (8 atoms, 16 bands, 299 irreducible k-points): 7 s on 4 vCPUs (AMD EPYC).", "BoltzTraP2, band interpolation and search for valleys (8 atoms, 16 bands, 299 irreducible k-points): 5 s on 4 vCPUs (AMD EPYC).", "Together these used 17 vCPU-minutes."]}}